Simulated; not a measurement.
{"material": "amorphous Sb₄₄Se₅₆", "nominal_atomic_percent": {"Sb": 44.0, "Se": 56.0}, "how_its_cells_were_made": "A learned potential (a NEP) cooled 6 melts of about 100 atoms (starting temperature 1200 K) at 0.7 K/ps, under 0.3 GPa, and another, PET-MAD, annealed them. VASP, in r²SCAN+rVV10 without spin, then relaxed each glass's atoms and volume at 0 K. The melts were cooled under a load, which was chosen to bring six trial glasses near their measured densities. So fast a quench leaves more disorder than a real glass has, and the composition may really crystallise or unmix.", "cell": "Number 6 of 6. One cell's values scatter about the glass's.", "atoms_in_the_cell": {"Sb": 44, "Se": 56}, "structure": {"method": "A learned potential's quench, last relaxed in r²SCAN+rVV10 by our DFT code.", "cubic_cell_side_angstrom": 14.547, "positions_angstrom": {"Sb": [[11.63, 4.21, 13.04], [8.98, 3.35, 1.6], [11.03, 3.93, 10.24], [2.51, 7.41, 10.1], [6.78, 10.82, 2.03], [8.73, 7.02, 3.25], [10.66, 10.22, 1.62], [7.68, 2.01, 9.3], [11.96, 0.41, 12.47], [0.3, 5.49, 2.51], [14.13, 8.32, 4.95], [8.84, 11.79, 12.09], [13.58, 10.91, 13.6], [13.9, 12.51, 2.63], [9.75, 7.09, 14.19], [3.23, 2.11, 4.21], [8.38, 4.98, 7.01], [12.75, 7.9, 11.3], [4.93, 0.82, 13.57], [8.0, 9.8, 5.6], [14.27, 5.39, 8.06], [2.21, 2.47, 0.9], [5.86, 7.63, 12.82], [11.73, 1.41, 1.48], [5.22, 11.43, 12.93], [3.45, 8.93, 6.37], [0.87, 1.44, 10.43], [1.98, 7.56, 14.03], [4.52, 4.31, 1.29], [11.81, 12.54, 9.32], [6.85, 12.08, 8.55], [5.9, 6.41, 6.68], [4.12, 3.15, 8.62], [2.97, 11.35, 9.45], [11.28, 0.14, 5.23], [14.52, 11.69, 6.55], [10.97, 2.48, 7.0], [0.78, 1.64, 6.47], [2.09, 9.3, 3.78], [13.51, 2.64, 8.43], [6.34, 14.17, 4.52], [2.48, 12.52, 1.07], [11.53, 4.92, 5.46], [9.58, 9.13, 9.27]], "Se": [[2.48, 6.66, 3.29], [0.63, 5.38, 14.39], [7.56, 9.93, 10.8], [11.04, 10.65, 11.15], [4.76, 9.32, 14.5], [12.73, 8.4, 13.9], [8.84, 9.52, 14.45], [6.46, 12.82, 0.26], [9.08, 11.7, 3.06], [9.97, 8.13, 5.24], [1.02, 8.81, 11.87], [0.36, 13.92, 0.56], [4.81, 13.09, 10.0], [10.74, 1.28, 10.35], [3.74, 6.08, 12.73], [13.22, 0.75, 3.6], [13.48, 10.66, 8.8], [11.55, 3.91, 2.2], [3.77, 11.44, 6.97], [6.23, 2.89, 14.46], [6.83, 2.89, 6.92], [8.36, 13.49, 10.17], [9.38, 0.92, 2.57], [13.15, 13.91, 7.01], [5.55, 2.25, 10.75], [8.21, 4.71, 4.25], [9.73, 2.52, 13.71], [10.09, 6.97, 11.64], [12.75, 10.56, 4.96], [1.51, 12.58, 4.02], [2.04, 0.31, 8.38], [5.37, 11.79, 4.02], [13.57, 2.4, 12.98], [1.38, 8.6, 7.91], [0.46, 10.37, 1.2], [3.86, 0.46, 1.48], [13.15, 7.45, 2.71], [9.67, 11.06, 7.59], [13.8, 5.6, 10.98], [2.85, 2.27, 12.96], [2.52, 3.68, 6.19], [7.3, 6.15, 14.44], [4.25, 0.36, 5.84], [4.37, 9.23, 10.22], [8.43, 4.42, 10.05], [6.92, 8.59, 7.73], [14.08, 4.51, 5.38], [11.88, 6.31, 7.71], [6.51, 8.21, 3.81], [4.95, 5.67, 9.01], [1.97, 3.82, 10.01], [5.28, 3.52, 3.66], [7.74, 13.83, 6.65], [2.88, 12.5, 12.97], [13.64, 13.49, 11.09], [11.54, 12.19, 0.18]]}}, "density": {"method": "The volume that VASP's r²SCAN+rVV10 gave after the learned potential's quench.", "known_error": "It was about 4% under the measured density in 32 chalcogenide glasses and films.", "g_per_cm3": 5.28}, "thermal_conductivity": {"method": "Calculated by the harmonic theory of Allen and Feldman, in r²SCAN+rVV10 without spin, by our plane-wave PAW DFT code. That relaxed the cell's atoms again at its volume, to 0.003 eV/Å, and found its force constants by perturbation theory, at 300 eV and Γ. They were interpolated to 4×4×4 wavevectors, with the long-ranged forces of the Born charges. A mode's diffusivity sums its couplings to the others by the heat flux, and we gave that sum's delta function a Gaussian's standard deviation of 0.33 meV, which is four spacings of the lower half of the modes. The modes have Bose–Einstein statistics, and the structure is frozen at every temperature. Anharmonicity, the long free paths of sound waves, any electrons' heat and a film's interfaces are left out.", "known_error": "It usually reads low, and it failed its check on changes. For about 35 chalcogenide glasses and films at room temperature, it gave a median of about 0.75 of the measured value, and 0.6 to 1.15 for eight in ten. Most bulk selenides read about 0.7, as did Ge₂Sb₂Te₅, the best-measured film, while one laboratory's films and two Te-rich glasses mostly read high. It followed the changes among bulk Ge–Ga–Se glasses, but among like tellurides it did worse than assuming none. Other temperatures are unchecked, and many such glasses soften or crystallise below 600 K.", "cautions": ["Some of these results are doubtful; see the notes after them."], "at_300_k_w_per_m_k": 0.18, "along_x_y_and_z_at_300_k_w_per_m_k": [0.169, 0.153, 0.217], "by_temperature_w_per_m_k": {"100 K": 0.16, "150 K": 0.171, "200 K": 0.176, "250 K": 0.178, "300 K": 0.18, "400 K": 0.181, "500 K": 0.181, "600 K": 0.182}, "notes_on_the_results": {"cautions": ["In this cell, some interpolated modes away from Γ are imaginary, and are left out."]}}, "dielectric_response": {"method": "Perturbation theory in r²SCAN+rVV10 by our DFT code, on one shifted k-point, with the ions' part from the harmonic modes at Γ. One soft mode can dominate that part in a cell.", "known_error": "These weren't checked against measurements, and defect levels in a quenched cell's gap can inflate them. In 99 chalcogenide cells the electronic constant was a median 6% above that of a method in VASP, and the static one 9%. In this cell, the program warned that the k-points may be too few for this response.", "electronic_dielectric_constant": 11.6, "static_dielectric_constant": 28.9, "mean_born_charges_e": {"Sb": 2.8, "Se": -2.2}}, "run_times": ["r²SCAN+rVV10 relaxation, perturbation theory with a field and Allen–Feldman sums in our DFT code (100 atoms): 1,080 s on 16 vCPUs (AMD EPYC)."]}